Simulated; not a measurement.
{"formula": "Li2GeF6", "space_group": "P4_2/mnm", "property": "infrared spectrum", "method": {"name": "r²SCAN, from the harmonic vibrations at Γ and the Born charges", "program": "dft", "known_error": "In our tests of r²SCAN on 200 measured infrared and Raman lines of 41 crystals, half of the frequencies were within 1.6% and nine in ten within 7%, soft ones worst, but no intensity was compared with a measurement."}, "notes": ["By symmetry, the optical modes are 4A1g + 2B1g + 4B2g + 6Eg, seen in Raman spectra alone; 4A2u + 8Eu, seen in infrared spectra alone; and A1u + 2A2g + 5B1u + B2u, seen in neither.", "Only a few kinds of bond are examined in naming a mode's motion, so it may also stretch others.", "The lines are at their harmonic, transverse frequencies. Stability away from Γ wasn't calculated. Intensities are areas, averaged over directions and for a mole of the formula as it's written. A relative one has the largest as 100, and is null where symmetry forbids the line. Brackets give the direction of the field that is absorbed. Only the main shares of the kinetic energy are given.", "The remaining notes are on the crystal's structure and ground state.", "The gap of a halide in r²SCAN is typically 25 to 35% too narrow, by our tests."], "caution": "Some of these results are doubtful; see the notes after them.", "values": {"infrared_active_lines": 12, "strongest_line_cm-1": 337, "its_intensity_km_per_mol": 626, "total_intensity_km_per_mol": 2522, "highest_polar_longitudinal_frequency_cm-1": 686, "lines": [{"frequency_cm-1": 70, "symmetry": "B1g", "relative_intensity": null, "raman_active": true, "kinetic_energy": "F 100%", "motion": "turns GeF₆ groups"}, {"frequency_cm-1": 86, "symmetry": "Eu (⊥ c)", "relative_intensity": 0, "raman_active": false, "kinetic_energy": "F 52%, Ge 44%", "motion": "shifts GeF₆ groups"}, {"frequency_cm-1": 107, "symmetry": "A2g", "relative_intensity": null, "raman_active": false, "kinetic_energy": "F 100%", "motion": "turns GeF₆ groups"}, {"frequency_cm-1": 138, "symmetry": "B1u", "relative_intensity": null, "raman_active": false, "kinetic_energy": "F 50%, Ge 49%", "motion": "shifts GeF₆ groups"}, {"frequency_cm-1": 157, "symmetry": "Eg", "relative_intensity": null, "raman_active": true, "kinetic_energy": "F 91%", "motion": "turns GeF₆ groups"}, {"frequency_cm-1": 180, "symmetry": "Eg", "relative_intensity": null, "raman_active": true, "kinetic_energy": "F 92%", "motion": "turns GeF₆ groups"}, {"frequency_cm-1": 216, "symmetry": "A1u", "relative_intensity": null, "raman_active": false, "kinetic_energy": "F 100%", "motion": "bends GeF₆ groups"}, {"frequency_cm-1": 244, "symmetry": "B2u", "relative_intensity": null, "raman_active": false, "kinetic_energy": "F 100%", "motion": "bends GeF₆ groups"}, {"frequency_cm-1": 250, "symmetry": "Eu (⊥ c)", "relative_intensity": 34, "raman_active": false, "kinetic_energy": "Li 46%, F 41%"}, {"frequency_cm-1": 255, "symmetry": "Eg", "relative_intensity": null, "raman_active": true, "kinetic_energy": "Li 82%, F 18%"}, {"frequency_cm-1": 256, "symmetry": "B1u", "relative_intensity": null, "raman_active": false, "kinetic_energy": "F 61%, Li 36%", "motion": "bends GeF₆ groups"}, {"frequency_cm-1": 259, "symmetry": "Eu (⊥ c)", "relative_intensity": 31, "raman_active": false, "kinetic_energy": "F 86%", "motion": "bends GeF₆ groups"}, {"frequency_cm-1": 301, "symmetry": "Eu (⊥ c)", "relative_intensity": 96, "raman_active": false, "kinetic_energy": "F 67%, Li 22%", "motion": "bends GeF₆ groups"}, {"frequency_cm-1": 307, "symmetry": "A2u (∥ c)", "relative_intensity": 5, "raman_active": false, "kinetic_energy": "F 93%", "motion": "bends GeF₆ groups"}, {"frequency_cm-1": 315, "symmetry": "Eg", "relative_intensity": null, "raman_active": true, "kinetic_energy": "Li 74%, F 26%"}, {"frequency_cm-1": 327, "symmetry": "B1u", "relative_intensity": null, "raman_active": false, "kinetic_energy": "F 64%, Li 29%", "motion": "bends GeF₆ groups"}, {"frequency_cm-1": 329, "symmetry": "Eu (⊥ c)", "relative_intensity": 10, "raman_active": false, "kinetic_energy": "Li 51%, Ge 26%, F 23%"}, {"frequency_cm-1": 330, "symmetry": "Eg", "relative_intensity": null, "raman_active": true, "kinetic_energy": "F 76%, Li 24%", "motion": "bends GeF₆ groups"}, {"frequency_cm-1": 331, "symmetry": "B1g", "relative_intensity": null, "raman_active": true, "kinetic_energy": "F 100%", "motion": "bends GeF₆ groups"}, {"frequency_cm-1": 337, "symmetry": "A2u (∥ c)", "relative_intensity": 100, "raman_active": false, "kinetic_energy": "Li 52%, F 39%"}, {"frequency_cm-1": 340, "symmetry": "A2g", "relative_intensity": null, "raman_active": false, "kinetic_energy": "F 100%", "motion": "bends GeF₆ groups"}, {"frequency_cm-1": 351, "symmetry": "B2g", "relative_intensity": null, "raman_active": true, "kinetic_energy": "F 86%", "motion": "bends GeF₆ groups"}, {"frequency_cm-1": 360, "symmetry": "A1g", "relative_intensity": null, "raman_active": true, "kinetic_energy": "F 95%", "motion": "bends GeF₆ groups"}, {"frequency_cm-1": 385, "symmetry": "Eu (⊥ c)", "relative_intensity": 3, "raman_active": false, "kinetic_energy": "Li 58%, F 28%"}, {"frequency_cm-1": 387, "symmetry": "A2u (∥ c)", "relative_intensity": 0, "raman_active": false, "kinetic_energy": "F 36%, Li 34%, Ge 30%", "motion": "bends GeF₆ groups"}, {"frequency_cm-1": 404, "symmetry": "A1g", "relative_intensity": null, "raman_active": true, "kinetic_energy": "Li 82%, F 18%"}, {"frequency_cm-1": 447, "symmetry": "B1u", "relative_intensity": null, "raman_active": false, "kinetic_energy": "F 62%, Li 30%", "motion": "bends GeF₆ groups"}, {"frequency_cm-1": 456, "symmetry": "B2g", "relative_intensity": null, "raman_active": true, "kinetic_energy": "F 71%, Li 29%", "motion": "stretches Ge–F antisymmetrically"}, {"frequency_cm-1": 489, "symmetry": "Eg", "relative_intensity": null, "raman_active": true, "kinetic_energy": "F 97%", "motion": "stretches Ge–F antisymmetrically"}, {"frequency_cm-1": 497, "symmetry": "A1g", "relative_intensity": null, "raman_active": true, "kinetic_energy": "F 87%", "motion": "stretches Ge–F antisymmetrically"}, {"frequency_cm-1": 541, "symmetry": "B2g", "relative_intensity": null, "raman_active": true, "kinetic_energy": "F 50%, Li 50%"}, {"frequency_cm-1": 573, "symmetry": "Eu (⊥ c)", "relative_intensity": 73, "raman_active": false, "kinetic_energy": "F 77%, Ge 23%", "motion": "stretches Ge–F antisymmetrically"}, {"frequency_cm-1": 590, "symmetry": "Eu (⊥ c)", "relative_intensity": 19, "raman_active": false, "kinetic_energy": "F 69%, Ge 28%", "motion": "stretches Ge–F antisymmetrically"}, {"frequency_cm-1": 605, "symmetry": "A2u (∥ c)", "relative_intensity": 32, "raman_active": false, "kinetic_energy": "F 75%, Ge 24%", "motion": "stretches Ge–F antisymmetrically"}, {"frequency_cm-1": 625, "symmetry": "A1g", "relative_intensity": null, "raman_active": true, "kinetic_energy": "F 100%", "motion": "stretches Ge–F symmetrically"}, {"frequency_cm-1": 636, "symmetry": "B2g", "relative_intensity": null, "raman_active": true, "kinetic_energy": "F 92%", "motion": "stretches Ge–F symmetrically"}, {"frequency_cm-1": 676, "symmetry": "B1u", "relative_intensity": null, "raman_active": false, "kinetic_energy": "F 62%, Ge 34%", "motion": "stretches Ge–F antisymmetrically"}]}, "structure": {"cell": {"a": 4.558, "c": 8.756}, "sites": [["Li", "4e", 0, 0, 0.3384], ["Ge", "2a", 0, 0, 0], ["F", "4f", 0.2805, 0.2805, 0], ["F", "8j", 0.3096, 0.3096, 0.3493]], "relaxed_in": "r²SCAN", "starting_structure": "a calculated one from the Materials Project"}, "ground_state": {"method": "r²SCAN", "program": "dft", "energy_above_hull_meV_per_atom": 0, "magnetic_order": "none"}, "notes_on_the_results": {"notes": ["The second strongest line, at 301 cm⁻¹, is 96% as strong as the strongest, so a small error could make them change places.", "The Born charges, as means over directions and each element's atoms, are 1.12 for Li, 3.55 for Ge and −0.97 for F. A line's dipole needn't follow from the mean Born charges, since their principal values run from −1.46 to −0.69 for F."]}, "run_times": {"this_property": ["r²SCAN DFPT Γ-point phonons, permittivity and Born charges with their ground state (18 atoms, 75 k-points, further k-points of its own for the field's response): 36 s on 16 vCPUs (AMD EPYC)."]}}